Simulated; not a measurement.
{"formula": "Ta2FeRh", "space_group": "P4/mmm", "property": "optical response and colour of a metal", "method": {"name": "r²SCAN", "program": "dft", "known_error": "In our tests on 21 metals, its reflectance near 633 nm missed the measured one by 4 percentage points in the median, but by 19 to 28 in copper, TiN and AuAl₂, and in an earlier test by 38 in VN."}, "notes": ["The spectrum is that of independent particles, without local fields or spin–orbit coupling. The free electrons' damping isn't calculated, but taken as 0.1 eV. The transitions between bands are smeared by 0.1 eV, and their lifetimes, which would smooth peaks and dips, are left out.", "A reflectance is a flat surface's at normal incidence, and the colour is that of its mirror reflection in daylight. They and ε are means over polarisations. The film is free-standing and has that mean ε, and the sunlight is AM1.5G. The sphere is far smaller than the wavelength, and a value for a range is a mean over photon energy.", "These are the figures of the magnetic order that is given, and can change much with that order. The plasma energy and colour can be far off if the moments are false.", "The lowest plasmon is taken as the first energy at which ε₁ rises through zero with an ε₂ under 2, or under 5 if that zero is sharp. The strongest peak of energy loss can lie far higher. Over 8 eV ε₁ often grazes zero, so the plasmon can be many eV wide, and another zero could have counted. Its energy hasn't been tested against measurement.", "The remaining notes are on the crystal's structure and ground state.", "r²SCAN puts the magnetic metals Cr, Fe and Co too low in energy beside many of their compounds, so one that has been made can seem unstable, most of all where that element is among its competing phases.", "r²SCAN can give a metal moments that are too large, or that the real one lacks, and can choose the wrong order."], "structure": {"cell": {"a": 2.993, "c": 6.747}, "sites": [["Ta", "2g", 0, 0, 0.2339], ["Fe", "1c", 0.5, 0.5, 0], ["Rh", "1d", 0.5, 0.5, 0.5]], "relaxed_in": "r²SCAN", "starting_structure": "a calculated one from the Alexandria database"}, "values": {"unscreened_plasma_energy_of_free_electrons_eV": 4.27, "least_unscreened_plasma_energy_over_polarisations_eV": 2.59, "polarisation_of_plasmon_and_onset": "across c", "lowest_plasmon_eV": 9.9, "interband_onset_eV": null, "reflectance_percent": {"450 nm": 53, "550 nm": 52, "633 nm": 54, "650 nm": 55}, "permittivity_at_633_nm": {"ε1": -0.11, "ε2": 20}, "interband_ε2": {"0.5 eV": 81, "0.75 eV": 55, "1 eV": 48, "1.25 eV": 39, "1.5 eV": 28, "2 eV": 20, "3 eV": 18, "5 eV": 14}, "plasmonic_quality_−ε1/ε2_at_633_nm": 0.01, "colour_CIELAB": {"L*": 77, "a*": 1, "b*": 0, "C*": 1}, "sunlight_absorbed_by_an_opaque_piece_percent": 38, "daylight_through_a_10_nm_film_percent": 22, "width_of_hyperbolic_range_eV": 0.0, "absorption_of_a_small_sphere_in_water_um2_per_um3": {"400 to 700 nm": 13, "700 to 1350 nm": 4.5}, "mean_interband_ε2_from_800_to_2500_nm": 47}, "ground_state": {"method": "r²SCAN", "program": "dft", "energy_above_hull_meV_per_atom": 105, "magnetic_order": "ferrimagnetic", "kind_of_order_is_decided_in_this_method": false}, "notes_on_the_results": {"notes": ["The free electrons' plasma energy is 4.27 eV (4.9 across c and 2.6 along c). The plasmon is given for light polarised across c, where the crystal conducts best. That polarisation's ε₁ first rises through zero at 2.01 eV, but with an ε₂ of 23 that is too damped to count as a plasmon. The lowest zero that is sharp, or has little loss, is the plasmon at 9.90 eV.", "For light polarised across c, the ε₂ of the transitions between bands is already over 1 at 0.3 eV, the lowest energy that is looked at, so no onset is given. A clear window, in which it stays under 1 just above the plasmon, is looked for only where the plasmon lies under 5 eV.", "At 633 nm, by axis, ε is −0.23 + 23i across c and 0.11 + 15i along c. Depending on the polarisation, it reflects 56% across c and 49% along c, a contrast of 8 points by the unrounded values.", "The absorption of a small sphere of it in water has no strong, clear peak between 0.5 and 5 eV, but rises to 38 μm² per μm³ by 5 eV. The sphere's plasmon needs ε₁ near −3.5 and a small ε₂.", "From 2.13 eV to 2.99 eV, ε₁ is negative for one polarisation and positive for another, and that is the widest of several such stretches. But to count as hyperbolic it has to be larger in size than ε₂ in both, and no such range is 0.05 eV wide. Within that stretch it comes nearest at 2.84 eV, where ε is −1.6 + 17i across c and 4.9 + 21i along c."]}, "run_times": {"this_property": ["r²SCAN single point with independent-particle optics (8 atoms, 1,734 k-points, 867-point k-mesh for the optics, 139 bands, k·p interpolation between the k-points, spin-polarised): 51 s on 16 vCPUs (AMD EPYC)."]}}